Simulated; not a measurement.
{"formula": "La4AsSe3", "space_group": "I4/mmm", "property": "Bader charges", "method": {"name": "r²SCAN+rVV10, with Bader's analysis of the density", "program": "our DFT code", "known_error": "In our tests on over 100 crystals, our DFT code's and VASP's mean charges of an element differed by 0.01 e in the median, and by about 0.3 e at most, in perchlorates, where our DFT code's match a calculation with all the electrons."}, "notes": ["A Bader charge is not an oxidation state: in a salt it's usually smaller, and in an alloy it also counts how the atoms share the space.", "Our own script averages the atoms' charges, and gives any maximum of the density on a bond between two like atoms of a non-metal or metalloid to those atoms.", "Electrons between the atoms, as in an electride, count as an atom's unless the density has a maximum there."], "structure": {"cell": {"a": 6.103, "c": 12.201}, "sites": [["La", "4c", 0, 0.5, 0], ["La", "4e", 0, 0, 0.2462], ["As", "2a", 0, 0, 0], ["Se", "2b", 0, 0, 0.5], ["Se", "4d", 0, 0.5, 0.25]], "relaxed_in": "r²SCAN+rVV10", "starting_structure": "a calculated one from the Alexandria database"}, "values": {"mean_charges_e": {"La": 1.58, "As": -1.82, "Se": -1.49}, "mean_basin_volumes_Å3": {"La": 23.3, "As": 35.1, "Se": 32.9}}, "ground_state": {"method": "r²SCAN+rVV10", "program": "our DFT code", "energy_above_hull_meV_per_atom": 2, "magnetic_order": "none"}, "run_times": {"this_property": ["Our DFT code, r²SCAN+rVV10 single point with Bader charges (8 atoms, 392 k-points): 28 s on 4 vCPUs (AMD EPYC)."]}}